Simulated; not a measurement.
{"formula": "Nb3MoRu", "space_group": "Cmcm", "property": "electric field gradients and quadrupole couplings", "method": {"name": "r²SCAN", "program": "dft", "known_error": "In our tests on 74 crystals, 83 quadrupole couplings of various elements lay typically 10% from the measured ones, and within 25% four times in five, though small ones can be far off."}, "notes": ["The gradients are for atoms at rest. Vzz is the tensor's principal value of largest size. A coupling is the size of eQVzz/h, for the isotope's tabulated quadrupole moment Q (Stone, IAEA, INDC(NDS)-0833, 2021). A site's number counts its element's sites in the structure's order."], "caution": "Some of these results are doubtful; see the notes after them.", "structure": {"cell": {"a": 4.523, "b": 16.225, "c": 4.517}, "sites": [["Nb", "4c", 0, 0.0549, 0.25], ["Nb", "4c", 0, 0.2502, 0.25], ["Nb", "4c", 0, 0.4459, 0.25], ["Mo", "4c", 0, 0.6514, 0.25], ["Ru", "4c", 0, 0.8491, 0.25]], "relaxed_in": "r²SCAN", "starting_structure": "a calculated one from the Alexandria database"}, "values": {"sites": {"Nb1": {"Vzz_1e21_V_per_m2": 3.11, "asymmetry": 0.54, "Vzz_axis": "along b", "isotope": "93Nb", "quadrupole_coupling_size_MHz": 24.1, "highest_NQR_line_MHz": 3.92}, "Nb2": {"Vzz_1e21_V_per_m2": -0.39, "asymmetry": 0.2, "Vzz_axis": "along b", "isotope": "93Nb", "quadrupole_coupling_size_MHz": 3.02, "highest_NQR_line_MHz": 0.502}, "Nb3": {"Vzz_1e21_V_per_m2": -0.91, "asymmetry": 0.14, "Vzz_axis": "along a", "isotope": "93Nb", "quadrupole_coupling_size_MHz": 7.06, "highest_NQR_line_MHz": 1.17}, "Mo": {"Vzz_1e21_V_per_m2": -2.81, "asymmetry": 0.19, "isotope": "95Mo", "quadrupole_coupling_size_MHz": 1.49, "highest_NQR_line_MHz": 0.445}, "Ru": {"Vzz_1e21_V_per_m2": 1.52, "asymmetry": 0.83, "isotope": "101Ru", "quadrupole_coupling_size_MHz": 16.9, "highest_NQR_line_MHz": 4.58}}}, "ground_state": {"method": "r²SCAN", "program": "dft", "energy_above_hull_meV_per_atom": 0, "magnetic_order": "none"}, "notes_on_the_results": {"notes": ["By Löwdin's projections, Nb1's d orbitals hold 4.24 electrons, and dxy + dx²−y² − (dxz + dyz)/2 − dz² is −0.01, with z along the axis of Vzz; Nb2's d orbitals hold 4.14 electrons, and dxy + dx²−y² − (dxz + dyz)/2 − dz² is 0.00, with z along the axis of Vzz; Nb3's d orbitals hold 4.24 electrons, and dxy + dx²−y² − (dxz + dyz)/2 − dz² is +0.06, with z along the axis of Vzz. These counts move charge from anions to cations, so they compare only between sites with like neighbours, and to about 0.03 electron. A positive imbalance makes Vzz more positive, but uneven p orbitals, which aren't counted, often outweigh it.", "At Mo and Ru, a coarser mesh of k-points may change the gradient by up to a quarter, or by 0.04 × 10²¹ V/m² where it is small.", "Where the asymmetry is near 1, Vzz's sign and axis say little."]}, "run_times": {"this_property": ["r²SCAN single point with electric field gradients, 2 runs (10 atoms): 14 s (1,188 k-points) and 22 s (2,250 k-points) on 16 vCPUs (AMD EPYC).", "r²SCAN single point (10 atoms, 512 k-points): 35 s on 4 vCPUs (AMD EPYC).", "Together these used 12 vCPU-minutes."]}}